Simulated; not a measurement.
{"formula": "ScMg", "space_group": "P4/nmm", "property": "plasma frequency and Fermi velocity", "method": {"name": "r²SCAN", "program": "The DFT code and BoltzTraP2 26.3.1", "known_error": "In our tests on 28 metals, its plasma frequencies missed the measured ones by 13% in the median and were mostly too high, most of all in the magnets Fe and FeSn, at 1.7 and 2.6 times the measured."}, "notes": ["BoltzTraP2 interpolated the bands from 198 irreducible k-points. The sums over the Fermi surface are at 300 K, without spin–orbit coupling. The plasma frequency is Drude's, unscreened. All electrons are taken to have one mean free path λ, which isn't calculated. Correlations that make electrons heavier are left out.", "These are the figures of the magnetic order that is given, and can change much with that order."], "caution": "The crystal's structure or ground state is in some doubt; see the notes after the results.", "structure": {"origin_choice": 2, "cell": {"a": 3.256, "c": 8.949}, "sites": [["Sc", "2c", 0.25, 0.25, 0.1261], ["Mg", "2c", 0.25, 0.25, 0.6185]], "relaxed_in": "r²SCAN", "starting_structure": "a calculated one from the Alexandria database"}, "values": {"plasma_frequency_eV": 3.84, "rms_fermi_velocity_1e5_m_per_s": 4.83, "resistivity_times_mean_free_path_1e-16_ohm_m2": 17.9, "lowest_plasma_frequency_eV": 2.35, "highest_plasma_frequency_eV": 4.39, "resistivity_times_mean_free_path_along_best_axis_1e-16_ohm_m2": 14.1, "resistivity_times_mean_free_path_along_worst_axis_1e-16_ohm_m2": 38.5, "spin_polarisation_of_current_percent": -14}, "ground_state": {"method": "r²SCAN", "program": "dft", "energy_above_hull_meV_per_atom": 0, "magnetic_order": "ferromagnetic", "kind_of_order_is_decided_in_this_method": false}, "notes_on_the_results": {"notes": ["The plasma frequency is 4.39 eV in the ab plane and 2.35 along c, with a root mean square of 3.84.", "The resistivity times λ is 14.1 × 10⁻¹⁶ Ω m² in the ab plane and 38.5 along c, with a harmonic mean of 17.9.", "The mean plasma frequency is 2.51 eV for the majority spin and 2.90 eV for the minority spin, which add in squares. In these sums the two spins have 0.19 and 0.38 states per eV and atom, with root-mean-square velocities of 5.44 and 4.48 × 10⁵ m/s. With one relaxation time, the current's spin polarisation is 14%, in favour of the minority spin.", "The remaining notes are on the crystal's structure and ground state.", "The magnetic order is undecided, since the lowest states are too close to rank with confidence. DFT often gives a metal weak moments that the real one lacks, so this one's may not be real."]}, "run_times": {"this_property": ["r²SCAN single point with band energies, 3 runs (4 atoms, 2,304 k-points, spin-polarised): from 14 s (bands at 198 k-points) to 19 s (bands at 320 k-points) on 16 vCPUs (AMD EPYC), summing to 48 s.", "BoltzTraP2, band interpolation and Boltzmann transport, 2 runs (4 atoms, 8 bands): 8 s (90 irreducible k-points) and 10 s (198 irreducible k-points) on 4 vCPUs (AMD EPYC).", "Together these used 14 vCPU-minutes."]}}